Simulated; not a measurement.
{"formula": "PtSe", "space_group": "R-3m", "property": "surface energy and work function", "of": {"face": "(1 0 -1 10)", "termination": "half a plane of Se, with Pt at 0.42 Å beneath it as cut"}, "method": {"name": "r²SCAN+rVV10 on a slab", "program": "dft", "known_error": "In our r²SCAN tests, work functions were 0.2 eV too low on average and up to 0.7 (37 faces of 16 crystals), and five elements' mean surface energies within 21% of measurement; compounds' are untested."}, "notes": ["The surface stress is rough: in our test on one face of a metal, it went from 0.8 to 1.9 N/m with the mesh and the thickness.", "Layers, chains or molecules can stay where the learned potential left them, with forces under the limit, so the outer atoms' moves are unsure.", "The cut leaves half of one plane on each side, and a face that ends in a whole plane can have very different values.", "The cut breaks 4.2 Pt–Se (2.44 Å) and 2.1 Pt–Pt (2.69 Å) bonds per nm², for the two new faces together.", "The slab is bare and stoichiometric. A learned potential (PET-OMat) chose its cut and starting positions, from which r²SCAN+rVV10 relaxed it. A reconstruction may have been missed, and no other thickness was tried.", "The values leave out spin–orbit coupling."], "caution": "Some of these results are doubtful; see the notes after them.", "values": {"surface_energy_J_per_m2": 0.67, "work_function_eV": 5.28, "tensile_surface_stress_averaged_over_directions_N_per_m": 0.4, "outer_atoms_move_out_from_slab_middle_A": {"Se": 0.01}}, "structure": {"cell": {"a": 3.743, "c": 19.433}, "sites": [["Pt", "6c", 0, 0, 0.1256], ["Se", "6c", 0, 0, 0.4007]], "relaxed_in": "r²SCAN+rVV10", "starting_structure": "a calculated one from the Alexandria database", "slab": {"atoms": 56, "thickness_A": 11.7, "surface_cell": {"a": 7.49, "b": 12.6, "gamma": 90.0}}}, "ground_state": {"method": "r²SCAN+rVV10", "program": "dft", "energy_above_hull_meV_per_atom": 65, "magnetic_order": "none"}, "notes_on_the_results": {"notes": ["Relaxing forms new Pt–Se bonds of 2.47 Å in place of severed ones, and doubles the face's cell.", "It moves Se atoms by up to 1.9 Å, so the values are of a face that has rearranged, and may no longer end as it was cut.", "The remaining notes are on the crystal's structure and ground state.", "Another structure of this formula, one built by analogy with a form of PdSe, in space group P4_2/m, lies 40 meV per atom below the crystal."]}, "run_times": {"this_property": ["The learned potential PET-OMat, first guess at the structure, which DFT may not use (4 atoms): 10 s on 4 vCPUs (AMD EPYC).", "The learned potential PET-OMat, screening and relaxations of candidate slabs, 3 runs (at most 112 atoms): from 44 s (1 face) to 83 s (13 faces) on 16 vCPUs, summing to 2.9 min.", "r²SCAN+rVV10 relaxation in a fixed cell, 3 runs (cell with vacuum): from 10 s (8 atoms, 100 k-points, 4 steps) to 2.7 min (56 atoms, 15 k-points, 6 steps) on 16 vCPUs, summing to 5.5 min.", "r²SCAN+rVV10 single point, 2 runs: 24 s (8 atoms, 225 k-points, cell with vacuum) and 60 s (4 atoms, 2,475 k-points) on 4 vCPUs (Intel Xeon).", "r²SCAN+rVV10 single point, 4 runs: from 43 s (8 atoms, 1,560 k-points) to 5.0 min (56 atoms, 40 k-points, cell with vacuum) on 16 vCPUs, summing to 10 min.", "Together these used 5.0 vCPU-hours.", "These runs were for 3 cuts of its faces together."]}}